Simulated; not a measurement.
{"formula": "TeO2", "space_group": "P4_12_12", "property": "infrared spectrum", "method": {"name": "r²SCAN, from the harmonic vibrations at Γ and the Born charges", "program": "dft", "known_error": "In our tests of r²SCAN on 200 measured infrared and Raman lines of 41 crystals, half of the frequencies were within 1.6% and nine in ten within 7%, soft ones worst, but no intensity was compared with a measurement."}, "notes": ["By symmetry, the optical modes are 4A1 + 5B1 + 4B2, seen in Raman spectra alone; 4A2, seen in infrared spectra alone; and 8E, seen in both Raman and infrared spectra.", "The lines are at their harmonic, transverse frequencies. Stability away from Γ wasn't calculated. Only some are described one by one, mostly the strongest. Intensities are areas, averaged over directions and for a mole of the formula as it's written. A relative one has the largest as 100, and is null where symmetry forbids the line. Brackets give the direction of the field that is absorbed. Only the main shares of the kinetic energy are given. A line with no motion named may still stretch bonds.", "The values leave out spin–orbit coupling.", "The remaining notes are on the crystal's structure and ground state.", "The gap in r²SCAN is typically 20 to 30% too narrow, by our tests."], "caution": "Some of these results are doubtful; see the notes after them.", "structure": {"cell": {"a": 4.845, "c": 7.704}, "sites": [["Te", "4a", 0.0299, 0.0299, 0], ["O", "8b", 0.1389, 0.262, 0.184]], "relaxed_in": "r²SCAN", "starting_structure": "a calculated one from the Materials Project"}, "values": {"infrared_active_lines": 12, "strongest_line_cm-1": 584, "its_intensity_km_per_mol": 939, "total_intensity_km_per_mol": 3574, "highest_polar_longitudinal_frequency_cm-1": 800, "lines": [{"frequency_cm-1": 56, "symmetry": "B1", "relative_intensity": null, "raman_active": true, "kinetic_energy": "Te 53%, O 47%"}, {"frequency_cm-1": 173, "symmetry": "E (⊥ c)", "relative_intensity": 37, "raman_active": true, "kinetic_energy": "Te 62%, O 38%"}, {"frequency_cm-1": 212, "symmetry": "E (⊥ c)", "relative_intensity": 18, "raman_active": true, "kinetic_energy": "Te 72%, O 28%"}, {"frequency_cm-1": 260, "symmetry": "A2 (∥ c)", "relative_intensity": 9, "raman_active": false, "kinetic_energy": "O 80%, Te 20%", "motion": "stretches Te–O"}, {"frequency_cm-1": 295, "symmetry": "E (⊥ c)", "relative_intensity": 57, "raman_active": true, "kinetic_energy": "O 88%"}, {"frequency_cm-1": 315, "symmetry": "A2 (∥ c)", "relative_intensity": 32, "raman_active": false, "kinetic_energy": "O 90%"}, {"frequency_cm-1": 584, "symmetry": "A2 (∥ c)", "relative_intensity": 100, "raman_active": false, "kinetic_energy": "O 88%", "motion": "stretches Te–O"}, {"frequency_cm-1": 634, "symmetry": "E (⊥ c)", "relative_intensity": 89, "raman_active": true, "kinetic_energy": "O 91%", "motion": "stretches Te–O"}, {"frequency_cm-1": 761, "symmetry": "E (⊥ c)", "relative_intensity": 20, "raman_active": true, "kinetic_energy": "O 92%", "motion": "stretches Te–O"}, {"frequency_cm-1": 780, "symmetry": "B2", "relative_intensity": null, "raman_active": true, "kinetic_energy": "O 95%", "motion": "stretches Te–O"}], "all_absorbing_lines_cm-1": [79, 116, 173, 212, 260, 295, 315, 327, 331, 584, 634, 761], "their_relative_intensities": [7, 3, 37, 18, 9, 57, 32, 9, 1, 100, 89, 20]}, "measured": ["The measured highest Raman-active phonon that isn't an LO mode is 786 cm⁻¹, at 85 K, by Raman scattering, on a single crystal (quoted by Ceriotti et al., arXiv:0803.4056, 2008).", "A measured frequency includes anharmonicity, which a harmonic one leaves out, and a mode that the measurement doesn't see can lie higher."], "ground_state": {"method": "r²SCAN", "program": "dft", "energy_above_hull_meV_per_atom": 0, "magnetic_order": "none"}, "notes_on_the_results": {"notes": ["The measured lines, matched by symmetry and order, are as quoted by Ceriotti et al. (arXiv:0803.4056; at 85 K).", "The second strongest line, at 634 cm⁻¹, is 89% as strong as the strongest, so a small error could make them change places.", "The Born charges, as means over directions and each element's atoms, are 4.83 for Te and −2.42 for O.", "The remaining notes are on the crystal's structure and ground state.", "The crystal's relaxation began in space group P2_12_12_1 with 12 atoms in the primitive cell, and ended within 0.03 Å of the higher symmetry of space group P4_12_12."]}, "run_times": {"this_property": ["r²SCAN DFPT Γ-point phonons, permittivity and Born charges with their ground state (12 atoms, 75 k-points, 144-point k-mesh for the field's response in a reduced basis): 5.7 min on 16 vCPUs (AMD EPYC)."]}}